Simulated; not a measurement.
{"formula": "LiCeIn2Cl6", "space_group": "C2/m", "property": "electric field gradients and quadrupole couplings", "method": {"name": "r²SCAN+U (U = 1 eV on Ce)", "program": "dft", "known_error": "In our tests on 74 crystals, none a known magnet or with a U, 83 quadrupole couplings lay typically 10% from the measured ones, but small ones can be far off, and in four salts with nearly degenerate d orbitals Fe's Mössbauer splittings were mostly 1.6 to 3 times too large."}, "notes": ["The gradients are for atoms at rest. Vzz is the tensor's principal value of largest size. A coupling is the size of eQVzz/h, for the isotope's tabulated quadrupole moment Q (Stone, IAEA, INDC(NDS)-0833, 2021). A site's number counts its element's sites in the structure's order.", "Spin–orbit coupling is left out, which can move the gradients at and beside Ce and In. In our tests it moved some heavy elements' by next to nothing, and Bi's in Bi₂Se₃ by over half.", "The gradients are those of the magnetic state, whose order, uneven filling of the orbitals or slight distortion can give a site a gradient or an asymmetry that the structure's symmetry forbids. Where it makes a site's atoms differ, the largest is given. An NQR line leaves out the hyperfine field of that order, which would split it.", "The remaining notes are on the crystal's structure and ground state.", "In our tests on UO₂, CeO₂ and CeF₃, the gap in r²SCAN+U was about 1 to 3 eV too narrow (against the measured gaps in Chen and Kaltsoyannis, J. Phys. Chem. C 126, 11426, 2022; Lukens et al., Chemical Science, 2023; and Itoh et al., Journal of Luminescence, 2009).", "r²SCAN+U can choose the wrong magnetic order, or give one to a crystal that really has none."], "caution": "Some of these results are doubtful; see the notes after them.", "structure": {"cell": {"a": 12.562, "b": 7.315, "c": 7.562, "beta": 125.35}, "sites": [["Li", "2a", 0, 0, 0], ["Ce", "2d", 0, 0.5, 0.5], ["In", "4i", 0.2615, 0, 0.7887], ["Cl", "4i", 0.2393, 0, 0.3264], ["Cl", "8j", 0.0531, 0.2451, 0.8119]], "relaxed_in": "r²SCAN+U (U = 1 eV on Ce)", "starting_structure": "a calculated one from the Alexandria database"}, "values": {"sites": {"Li": {"Vzz_1e21_V_per_m2": -0.03, "asymmetry": 0.5, "isotope": "7Li", "quadrupole_coupling_size_MHz": 0.029, "highest_NQR_line_MHz": 0.015}, "Ce": {"Vzz_1e21_V_per_m2": null}, "In": {"Vzz_1e21_V_per_m2": -1.46, "asymmetry": 0.72, "isotope": "115In", "quadrupole_coupling_size_MHz": 27.3, "highest_NQR_line_MHz": 4.36}, "Cl1": {"Vzz_1e21_V_per_m2": 2.46, "asymmetry": 0.0, "Vzz_axis": "at 13° to its shortest bond (to Li)", "isotope": "35Cl", "quadrupole_coupling_size_MHz": 4.86, "highest_NQR_line_MHz": 2.43}, "Cl2": {"Vzz_1e21_V_per_m2": 1.67, "asymmetry": 0.89, "Vzz_axis": "at 23° to its shortest bond (to Li)", "isotope": "35Cl", "quadrupole_coupling_size_MHz": 3.31, "highest_NQR_line_MHz": 1.86}}}, "ground_state": {"method": "r²SCAN+U", "program": "dft", "energy_above_hull_meV_per_atom": 44, "magnetic_order": "ferromagnetic", "kind_of_order_is_decided_in_this_method": false}, "notes_on_the_results": {"notes": ["In 10²¹ V/m², Vzz comes out as +4.92 (asymmetry 0.94) at Ce. That isn't given as a value, since the f shell may be partly filled, and this calculation can't be relied on for which of its orbitals are filled.", "By Löwdin's projections, Cl1's p orbital along the axis of Vzz holds 1.81 electrons, and the two across it 1.85 each on average; Cl2's p orbital along the axis of Vzz holds 1.81 electrons, and the two across it 1.84 each on average. These counts move charge from anions to cations, so they compare only between sites with like neighbours, and to about 0.03 electron. In our tests an imbalance of under 0.2 electron followed the gradient poorly.", "Where the asymmetry is near 1, Vzz's sign and axis say little.", "The remaining notes are on the crystal's structure and ground state.", "The magnetic order is undecided, since the lowest states are too close to rank with confidence. The spins lie 7.3 Å or more apart and hardly couple, so they would be paramagnetic at all but the lowest temperatures.", "The electrons with a U may settle in several states, and this is the lowest that a search found in this cell."]}, "run_times": {"this_property": ["r²SCAN+U single point with electric field gradients (10 atoms, 144 k-points, spin-polarised): 25 s on 16 vCPUs (Intel Xeon).", "r²SCAN+U single point (10 atoms, 144 k-points, spin-polarised): 24 s on 16 vCPUs (Intel Xeon).", "Together these used 13 vCPU-minutes."]}}